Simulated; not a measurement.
{"formula": "Ti2Cu3", "space_group": "P4/nmm", "property": "orbital make-up of the electronic states", "method": {"name": "r²SCAN, with Löwdin's projections of the states", "program": "our DFT code", "known_error": "In our tests on 61 crystals, our DFT code and VASP agreed within 0.05 eV on a centre and 1 point on a share nine times in ten, but another choice of orbitals often changes a share by 10 to 60% of itself, and typically moves a centre by 0.1 eV, or by 0.3 for an early metal's d and 0.7 for a metal's p."}, "notes": ["Our DFT code projects the states on free atoms' orbitals, made orthogonal by Löwdin's method, and our own script averages over energy, so counts and shares are approximate.", "A shell's centre is the mean energy of the middle 80% of its filled states, over all its element's atoms, and its marks are the means around their 10% and 90% points. Its count includes its share of the bonds, so a formally empty shell has one too.", "Energies are from the Fermi level, and states are counted down to −12 eV, or −17 for Ti 3d. A shell may have gaps between its marks, so its centre is a mean and needn't be a level. Weight in a distant band can pull a mark far out, and the centre too.", "Densities of states are of both spins, and are converged to about 5%, except beside narrow peaks and in dips. Those at the Fermi level are averaged over about 0.1 eV, so beside a steep edge they take in its tail.", "The rest of the states lies in shells that aren't named, such as most elements' outer s, or in no orbital, as between the atoms. Most metals' empty p shells aren't projected on, so their neighbours' counts and shares take in part of that weight.", "The remaining notes are on the crystal's structure and ground state.", "r²SCAN can give a metal moments that are too large, or that the real one lacks, and can choose the wrong order."], "caution": "The crystal's structure or ground state is in some doubt; see the notes after the results.", "structure": {"origin_choice": 2, "cell": {"a": 3.119, "c": 13.92}, "sites": [["Ti", "2c", 0.25, 0.25, 0.0609], ["Ti", "2c", 0.25, 0.25, 0.6459], ["Cu", "2c", 0.25, 0.25, 0.2549], ["Cu", "2c", 0.25, 0.25, 0.4556], ["Cu", "2c", 0.25, 0.25, 0.8357]], "relaxed_in": "r²SCAN", "starting_structure": "a measured one from the Crystallography Open Database"}, "values": {"filled_shells": {"Ti 3d": {"electrons_per_atom": 3.0, "centre_eV": -1.78, "lower_mark_eV": -4.6, "upper_mark_eV": -0.4}, "Cu 3d": {"electrons_per_atom": 9.7, "centre_eV": -3.62, "lower_mark_eV": -4.7, "upper_mark_eV": -2.6}}, "states_at_the_fermi_level_per_eV_per_atom": 0.3, "mean_states_per_eV_per_atom_in_ranges_from_the_fermi_level": {"−1.5 to 0 eV": 0.66, "−0.3 to 0 eV": 0.39, "0 to 0.3 eV": 0.34, "0 to 1.5 eV": 0.99}, "shares_at_the_fermi_level_percent": {"Ti 3d": 70, "Cu 3d": 8, "the rest": 22}, "states_at_the_fermi_level_per_eV_per_atom_of_its_element": {"Ti 3d": 0.53, "Cu 3d": 0.04}}, "ground_state": {"method": "r²SCAN", "program": "our DFT code", "energy_above_hull_meV_per_atom": 2, "magnetic_order": "antiferromagnetic"}, "notes_on_the_results": {"notes": ["Within 1.5 eV of the Fermi level the density of states, per eV and atom and averaged over about 0.1 eV, is highest (1.73) at +1.35 eV. Within 1.5 eV of the Fermi level it is lowest (0.30) at −0.05 eV.", "The remaining notes are on the crystal's structure and ground state.", "Learned potentials relaxed some other structures of this formula and put them higher, and DFT didn't calculate them, so one may still be lower."]}, "run_times": {"this_property": ["Our DFT code, r²SCAN single point with density of states (20 atoms, 363 k-points, 1,323-point k-mesh for the density of states, spin-polarised): 43 s on 16 vCPUs (AMD EPYC)."]}}